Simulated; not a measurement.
{"formula": "InAl11O17", "space_group": "P6_3/mmc", "property": "lattice thermal conductivity", "of": {"temperature_K": 600}, "method": {"name": "the phonons' Boltzmann equation with three-phonon, four-phonon and isotope scattering, and wave-like tunnelling between branches, on forces from r²SCAN", "program": "The DFT code, phono3py 4.13 and FourPhonon 1.3, with our own scripts for the force constants", "known_error": "In our test of r²SCAN near 300 K on 44 crystals that are bonded in three dimensions, it lay typically 13% above single crystals' measured values and 50% above polycrystals', and one in ten was off by a factor of 2."}, "notes": ["The crystal is taken as perfectly ordered, and any mixing of its elements on one kind of site, as in a solid solution, would usually lower the conductivity, and greatly if their masses differ widely.", "The conductivity is a mean over directions, for the perfect lattice as it is at 0 K, whether or not that survives to this temperature.", "The force constants were fitted to the forces in 26 randomly displaced supercells, with Born charges found by perturbation theory with r²SCAN.", "The strongest bonds set the cubic forces' share, which says little of a loosely held atom.", "The carriers' medians are weighted by the heat that each mode carries, and that of the free path needn't be the product of the other two. These medians follow whichever modes still carry the heat, so more scattering can raise them.", "The carriers' speed along a direction is only its part that way, and the figures that name no direction are of the mean.", "Branches are counted from the lowest at each wavevector.", "The phonons' mesh has 75 wavevectors, and a listed mode's share of the heat is that of all its equivalent wavevectors together. The modes nearest Γ also stand for the longer waves that the mesh misses, so their shares, and those of the lowest frequencies, depend on the mesh. The four-phonon rates are sampled at random, so the lifetime and share of a mode that is scattered mostly that way can be far off.", "Tunnelling between branches is in the conductivity, and is left out of the shares of the heat and of the medians.", "The grains' walls are taken to scatter every phonon. The values by axis within one grain have the bulk crystal's tunnelling.", "An element's sites are numbered in the order in which the structure lists them.", "Wavevectors q are in the reciprocal axes of the conventional cell.", "The remaining notes are on the crystal's structure and ground state.", "The gap in r²SCAN is typically 20 to 30% too narrow, by our tests."], "values": {"conductivity_W_per_m_K": 3.8, "conductivity_by_axis_W_per_m_K": {"a": 4.6, "b": 4.6, "c": 2.1}, "isotopically_pure_conductivity_W_per_m_K": 3.8, "conductivity_in_100_nm_grains_W_per_m_K": 3.5, "conductivity_by_axis_within_one_100_nm_grain_W_per_m_K": {"a": 4.3, "b": 4.3, "c": 2.0}, "frequency_below_which_heat_is_carried_in_100_nm_grains_cm-1": {"50%": 145, "90%": 403}, "percent_of_heat_by_the_lowest_three_branches_in_100_nm_grains": 3, "lattice_thermal_diffusivity_mm2_per_s": 1.1, "isochoric_heat_capacity_MJ_per_m3_K": 3.42, "heat_carriers": {"median_free_path_nm": 6.7, "median_speed_km_per_s": 4.6, "median_lifetime_ps": 1.4, "percent_of_heat_capacity_that_carries_half_the_heat": 1.3}, "heat_carriers_along_the_best_direction": {"median_speed_km_per_s": 3.2, "median_lifetime_ps": 1.4, "percent_of_heat_capacity_that_carries_half_the_heat": 0.79}, "heat_carriers_along_the_worst_direction": {"median_speed_km_per_s": 2.3, "median_lifetime_ps": 1.4, "percent_of_heat_capacity_that_carries_half_the_heat": 0.65}, "frequency_below_which_heat_is_carried_cm-1": {"50%": 144, "90%": 391}, "percent_of_heat_by_frequency_cm-1": {"0 to 100": 19, "100 to 200": 50, "200 to 300": 15, "300 to 400": 7, "400 to 500": 3, "500 to 600": 3, "over 600": 3}, "percent_of_heat_by_branch": {"1": 1, "2": 1, "3": 1, "4": 2, "5": 0, "6": 1, "7 to 174": 94}, "modes_that_carry_the_most_heat": [{"branch": 13, "at": "q = (1/5, 0, 0)", "equivalent_wavevectors": 6, "frequency_cm-1": 139, "speed_km_per_s": 7.9, "lifetime_ps": 2.3, "percent_of_heat": 7.3}, {"branch": 13, "at": "q = (1/5, 0, 1/3)", "equivalent_wavevectors": 12, "frequency_cm-1": 140, "speed_km_per_s": 7.3, "lifetime_ps": 1.4, "percent_of_heat": 6.8}, {"branch": 14, "at": "q = (1/5, 0, 1/3)", "equivalent_wavevectors": 12, "frequency_cm-1": 145, "speed_km_per_s": 8.5, "lifetime_ps": 1.9, "percent_of_heat": 6.3}, {"branch": 8, "at": "q = (1/5, 0, 1/3)", "equivalent_wavevectors": 12, "frequency_cm-1": 82, "speed_km_per_s": 5.0, "lifetime_ps": 2.6, "percent_of_heat": 6.0}, {"branch": 8, "at": "q = (1/5, 0, 0)", "equivalent_wavevectors": 6, "frequency_cm-1": 79, "speed_km_per_s": 5.0, "lifetime_ps": 2.3, "percent_of_heat": 2.9}, {"branch": 12, "at": "q = (1/5, 0, 0)", "equivalent_wavevectors": 6, "frequency_cm-1": 138, "speed_km_per_s": 7.1, "lifetime_ps": 2.0, "percent_of_heat": 2.4}, {"branch": 12, "at": "q = (1/5, 1/5, 0)", "equivalent_wavevectors": 6, "frequency_cm-1": 161, "speed_km_per_s": 6.1, "lifetime_ps": 2.6, "percent_of_heat": 2.3}, {"branch": 12, "at": "q = (1/5, 1/5, 1/3)", "equivalent_wavevectors": 12, "frequency_cm-1": 165, "speed_km_per_s": 5.1, "lifetime_ps": 1.8, "percent_of_heat": 2.2}], "heat_capacity_weighted_anharmonic_linewidth_percent_of_frequency": 3.4, "cubic_forces_at_classical_thermal_displacements_percent_of_harmonic": 17, "four_phonon_percent_of_heat_carrying_phonons_scattering": 16, "tunnelling_percent_of_conductivity": 33}, "structure": {"cell": {"a": 5.597, "c": 22.855}, "sites": [["In", "2c", "1/3", "2/3", 0.25], ["Al", "2a", 0, 0, 0], ["Al", "4f", "1/3", "2/3", 0.5247], ["Al", "4f", "1/3", "2/3", 0.6752], ["Al", "12k", 0.1673, 0.3346, 0.1053], ["O", "2d", "1/3", "2/3", 0.75], ["O", "4e", 0, 0, 0.1396], ["O", "4f", "1/3", "2/3", 0.0548], ["O", "12k", 0.157, 0.314, 0.5491], ["O", "12k", 0.4985, 0.997, 0.1436]], "relaxed_in": "r²SCAN", "starting_structure": "a calculated one from the Materials Project"}, "ground_state": {"method": "r²SCAN", "program": "dft", "energy_above_hull_meV_per_atom": 38, "magnetic_order": "none"}, "notes_on_the_results": {"notes": ["The conductivity would be 18% higher without four-phonon scattering, and unchanged in the relaxation-time approximation.", "Our own correction for the longest sound waves, which phono3py's mesh samples poorly, gives 7% of the conductivity.", "Tunnelling isn't calculated again for the mean values without four-phonon scattering, with one isotope of each element and in grains, but is held at 1.2 W/(m K).", "By the fitted force constants, the lowest optical mode at Γ is 38 cm⁻¹, moving the atoms mostly perpendicular to c, with 99% of its kinetic energy on In; and the lowest mode of the waves that double the cell, at A, is 26 cm⁻¹, moving the atoms mostly perpendicular to c, with 37% of its kinetic energy on Al (21% on Al4), 33% on O (12% on O4 and 12% on O5) and 29% on In. Under 40 cm⁻¹ the fit can be off by tens of cm⁻¹, and can hide a weak instability.", "A separate calculation of its harmonic spectrum, by frozen waves, found no imaginary mode at its own wavevectors."]}, "run_times": {"this_property": ["Drawing of randomly displaced supercells: 6 s on 4 vCPUs (AMD EPYC).", "r²SCAN single point, 30 runs: from 23 s (174 atoms, 4 k-points) to 1.8 min (290 atoms, 4 k-points) on 16 vCPUs, summing to 21 min.", "r²SCAN DFPT permittivity and Born charges with their ground state (58 atoms, 16 k-points, further k-points of its own for the field's response): 52 s on 16 vCPUs (AMD EPYC).", "phono3py and FourPhonon, phonon Boltzmann transport with three-phonon scattering and randomly sampled four-phonon processes, after a fit of force constants to given forces (58 atoms, 75 three-phonon q-points): 9.0 min on 16 vCPUs (Intel Xeon).", "Together these used 8.3 vCPU-hours."]}}